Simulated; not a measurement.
{"formula": "Ca4PtN", "space_group": "C2/c", "property": "orbital make-up of the electronic states", "method": {"name": "r²SCAN, with Löwdin's projections of the states", "program": "our DFT code", "known_error": "In our tests on 61 crystals, our DFT code and VASP agreed within 0.05 eV on a centre and 1 point on a share nine times in ten, but another choice of orbitals often changes a share by 10 to 60% of itself, and typically moves a centre by 0.1 eV, or by 0.3 for an early metal's d and 0.7 for a metal's p."}, "notes": ["Our DFT code projects the states on free atoms' orbitals, made orthogonal by Löwdin's method, and our own script averages over energy, so counts and shares are approximate.", "A shell's centre is the mean energy of the middle 80% of its filled states, over all its element's atoms, and its marks are the means around their 10% and 90% points. Its count includes its share of the bonds, so a formally empty shell has one too.", "What a shell has below the lowest energy that is counted, as in the 2s bands of N, O and F, is left out, so its count can be short.", "Energies are from the Fermi level, and states are counted down to −12 eV. A shell may have gaps between its marks, so its centre is a mean and needn't be a level. Weight in a distant band can pull a mark far out, and the centre too.", "Densities of states are of both spins, and are converged to about 5%, except beside narrow peaks and in dips. Those at the Fermi level are averaged over about 0.1 eV, so beside a steep edge they take in its tail.", "The empty d shell of Ca is projected on for the shares, and not for the counts.", "The d shell of Ca is wide enough to take in part of the neighbours' states, so its weight at the Fermi level can be too high.", "These states are calculated without spin–orbit coupling, which would split Pt 5d."], "caution": "Some of these results are doubtful; see the notes after them.", "values": {"filled_shells": {"Pt 5d": {"electrons_per_atom": 9.6, "centre_eV": -2.95, "lower_mark_eV": -3.2, "upper_mark_eV": -2.6}, "N 2p": {"electrons_per_atom": 4.9, "centre_eV": -2.35, "lower_mark_eV": -3.0, "upper_mark_eV": -1.6}}, "states_at_the_fermi_level_per_eV_per_atom": 0.4, "mean_states_per_eV_per_atom_in_ranges_from_the_fermi_level": {"−1.5 to 0 eV": 0.33, "−0.3 to 0 eV": 0.42, "0 to 0.3 eV": 0.34, "0 to 1.5 eV": 0.53}, "shares_at_the_fermi_level_percent": {"Ca 3d": 48, "N 2p": 7, "Pt 5d": 3, "the rest": 42}, "states_at_the_fermi_level_per_eV_per_atom_of_its_element": {"Ca 3d": 0.29, "Pt 5d": 0.064, "N 2p": 0.17}}, "structure": {"cell": {"a": 8.405, "b": 13.984, "c": 6.284, "beta": 126.75}, "sites": [["Ca", "8f", 0.1376, 0.1974, 0.1446], ["Ca", "8f", 0.2381, 0.0341, 0.7128], ["Pt", "4e", 0, 0.6329, 0.25], ["N", "4e", 0, 0.0714, 0.25]], "relaxed_in": "r²SCAN", "starting_structure": "a calculated one from the Alexandria database"}, "ground_state": {"method": "r²SCAN", "program": "our DFT code", "energy_above_hull_meV_per_atom": 93, "magnetic_order": "none"}, "notes_on_the_results": {"notes": ["Within 1.5 eV of the Fermi level the density of states, per eV and atom and averaged over about 0.1 eV, is highest (0.85) at the upper end of that range. Within 1.5 eV of the Fermi level it is lowest (0.048) at the lower end of that range.", "The rest of the states lies in shells that aren't named, such as most elements' outer s, or in no orbital, as between the atoms. At the Fermi level it is so large that the named shells are a poor description. Most metals' empty p shells aren't projected on, so their neighbours' counts and shares take in part of that weight."]}, "run_times": {"this_property": ["Our DFT code, r²SCAN single point with density of states, 2 runs (12 atoms, 7×7×7 k-mesh, 12×12×12 k-mesh for the density of states): 53 to 79 s each on 16 vCPUs.", "Of these, the runs added for the analysis of the shells (methods run: r²SCAN) used 21 vCPU-minutes.", "Of these, the runs added for the analysis of the Fermi level (methods run: r²SCAN) used 14 vCPU-minutes.", "A calculation may also rest on runs that weren't added for it."]}}